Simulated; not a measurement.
{"formula": "CaTaAsO6", "space_group": "P-31c", "property": "orbital make-up of the electronic states", "method": {"name": "r²SCAN, with Löwdin's projections of the states", "program": "our DFT code", "known_error": "In our tests on 61 crystals, our DFT code and VASP agreed within 0.05 eV on a centre and 1 point on a share nine times in ten, but another choice of orbitals often changes a share by 10 to 60% of itself, and typically moves a centre by 0.1 eV, or by 0.3 for an early metal's d and 0.7 for a metal's p."}, "notes": ["Our DFT code projects the states on free atoms' orbitals, made orthogonal by Löwdin's method, and our own script averages over energy, so counts and shares are approximate.", "A shell's centre is the mean energy of the middle 80% of its filled states, over all its element's atoms, and its marks are the means around their 10% and 90% points. Its count includes its share of the bonds, so a formally empty shell has one too.", "What a shell has below the lowest energy that is counted, as in the 2s bands of N, O and F, is left out, so its count can be short.", "Energies are from the valence-band top, and states are counted down to −12 eV, or −17 for As 4s. A shell may have gaps between its marks, so its centre is a mean and needn't be a level. Weight in a distant band can pull a mark far out, and the centre too.", "The shares of the highest filled and the lowest empty state are means over any states that are degenerate with them. Those within 0.3 eV can differ, since a flatter band nearby can outweigh that state.", "The rest of the states lies in shells that aren't named, such as most elements' outer s, or in no orbital, as between the atoms. Most metals' empty p shells aren't projected on, so their neighbours' counts and shares take in part of that weight.", "The empty d shell of Ca is projected on for the shares, and not for the counts.", "The d shell of Ca is wide enough to take in part of the neighbours' states, so its weight in the filled states can be too high.", "These states are calculated without spin–orbit coupling, which would split Ta 5d.", "The remaining notes are on the crystal's structure and ground state.", "In a wide-gap oxide of Ti, V, Nb, Ta, Mo or W, the gap in r²SCAN is typically 0 to 15% below the measured edge of absorption, by our tests."], "values": {"filled_shells": {"Ta 5d": {"electrons_per_atom": 2.3, "centre_eV": -3.31, "lower_mark_eV": -5.4, "upper_mark_eV": -1.2}, "As 4s": {"electrons_per_atom": 0.6, "centre_eV": -8.59, "lower_mark_eV": -8.8, "upper_mark_eV": -7.2}, "As 4p": {"electrons_per_atom": 1.1, "centre_eV": -5.04, "lower_mark_eV": -5.4, "upper_mark_eV": -3.3}, "O 2p": {"electrons_per_atom": 5.0, "centre_eV": -2.06, "lower_mark_eV": -5.1, "upper_mark_eV": -0.4}}, "shares_within_0.3_eV_of_the_valence_band_top_percent": {"O 2p": 97, "Ca 3d": 1, "Ta 5d": 1, "the rest": 2}, "shares_within_0.3_eV_of_the_conduction_band_bottom_percent": {"Ta 5d": 50, "As 4s": 19, "O 2p": 19, "Ca 3d": 1, "the rest": 11}, "shares_of_the_highest_filled_state_percent": {"O 2p": 98, "Ta 5d": 1, "the rest": 2}, "shares_of_the_lowest_empty_state_percent": {"Ta 5d": 52, "As 4s": 20, "O 2p": 17, "the rest": 11}}, "structure": {"cell": {"a": 5.094, "c": 9.964}, "sites": [["Ca", "2b", 0, 0, 0], ["Ta", "2c", "1/3", "2/3", 0.25], ["As", "2d", "2/3", "1/3", 0.25], ["O", "12i", 0.0217, 0.3859, 0.6452]], "relaxed_in": "r²SCAN", "starting_structure": "a calculated one from the Alexandria database"}, "ground_state": {"method": "r²SCAN", "program": "our DFT code", "energy_above_hull_meV_per_atom": 76, "magnetic_order": "none"}, "run_times": {"this_property": ["Our DFT code, r²SCAN single point with density of states, 2 runs (18 atoms, 108 k-points, 1,014-point k-mesh for the density of states): 14 to 15 s each on 16 vCPUs (AMD EPYC).", "Of these, the runs added for the analysis of the shells (methods run: r²SCAN) used 3.7 vCPU-minutes.", "Of these, the runs added for the analysis of the band edges (methods run: r²SCAN) used 4.0 vCPU-minutes.", "A calculation may also rest on runs that weren't added for it."]}}